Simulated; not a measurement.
{"formula": "Sc", "space_group": "P6_3/mmc", "property": "the elastic constants, and the bulk, shear and Young's moduli", "method": {"name": "small strains, starting from the crystal as relaxed in optB86b-vdW", "program": "VASP 6.6.1", "run_in": "optB86b-vdW", "as_run": ["VASP strained the relaxed crystal, in optB86b-vdW."], "in_general": "The cell is strained slightly along each independent direction, its atoms are relaxed, and the elastic constants are read from the stresses, in the ground state's own method and magnetic order. The moduli are Hill's means for a dense polycrystal at 0 K. They say how a perfect crystal gives at first, and nothing of when it yields or breaks. Our DFT code, VASP or ABINIT gives the forces and stresses, and our own scripts fit the constants to them. Outside our DFT code they also relax the atoms, and they correct VASP's stress for its cutoff."}, "notes": ["VASP strained the relaxed crystal, in optB86b-vdW."], "structure": {"cell": {"a": 3.288, "c": 5.095}, "sites": [["Sc", "2c", "1/3", "2/3", 0.25]], "relaxed_in": "optB86b-vdW", "starting_structure": "a measured one from the Crystallography Open Database"}, "values": {"bulk_modulus_in_GPa": 57, "shear_modulus_in_GPa": 34, "Young's_modulus_in_GPa": 84}, "notes_on_the_results": {"notes": ["Elastic constants in GPa (atoms relaxed under strains of about 2%, x along a and y in the plane of a and b): C₁₁ = 105, C₁₂ = 39.1, C₁₃ = 29.8, C₃₃ = 106, C₄₄ = 31.5.", "A polycrystal, by Hill's mean: bulk modulus 57.1 GPa, shear modulus 33.6 GPa, Young's modulus 84.3 GPa, Poisson's ratio 0.25."]}, "run_times": {"this_calculation": ["The learned potential PET-OMat, finite-difference Hessian to precondition DFT's relaxation, 4 runs (2 atoms): 1 to 9 s each on 4 vCPUs (AMD EPYC), summing to 19 s.", "VASP, optB86b-vdW relaxation in a fixed cell for the elastic constants, 4 runs (2 atoms, 10,000 k-points): from 71 s (1 step) to 8.9 min (3 steps) on 16 vCPUs (Intel Xeon), summing to 19 min.", "Together these used 5.1 vCPU-hours."]}}